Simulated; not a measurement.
{"formula": "Pb2In3PaTe6", "space_group": "C2/m", "property": "electric field gradients and quadrupole couplings", "method": {"name": "r²SCAN+rVV10", "program": "dft", "known_error": "In our tests on 74 crystals, 83 quadrupole couplings of various elements lay typically 10% from the measured ones, and within 25% four times in five, though small ones can be far off."}, "notes": ["The gradients are for atoms at rest. Vzz is the tensor's principal value of largest size. A coupling is the size of eQVzz/h, for the isotope's tabulated quadrupole moment Q (Stone, IAEA, INDC(NDS)-0833, 2021). A site's number counts its element's sites in the structure's order.", "Spin–orbit coupling is left out, which can move the gradients at and beside Pb, In, Pa and Te. In our tests it moved some heavy elements' by next to nothing, and Bi's in Bi₂Se₃ by over half.", "We haven't compared a gradient at Pb with measurement, so the known error doesn't cover it.", "The remaining notes are on the crystal's structure and ground state.", "Few compounds of Pa have been made, so a missing competing phase is likelier than usual.", "Without spin–orbit coupling, the gap in r²SCAN+rVV10 of a compound of Pb, Bi or Po can be far wider than the real one, as it is in PbTe and Bi₂Te₃.", "With spin–orbit coupling a gap in r²SCAN+rVV10 is usually too narrow, so it needn't be nearer the real one than the gap without."], "caution": "Some of these results are doubtful; see the notes after them.", "values": {"sites": {"Pb": {"Vzz_1e21_V_per_m2": -4.22, "asymmetry": 0.56}, "In1": {"Vzz_1e21_V_per_m2": 4.97, "asymmetry": 0.07, "Vzz_axis": "towards a neighbouring Te", "isotope": "115In", "quadrupole_coupling_size_MHz": 92.8, "highest_NQR_line_MHz": 15.5}, "In2": {"Vzz_1e21_V_per_m2": -2.06, "asymmetry": 0.06, "Vzz_axis": "towards a neighbouring Te", "isotope": "115In", "quadrupole_coupling_size_MHz": 38.5, "highest_NQR_line_MHz": 6.41}, "Pa": {"Vzz_1e21_V_per_m2": null}, "Te1": {"Vzz_1e21_V_per_m2": -12.1, "asymmetry": 0.22}, "Te2": {"Vzz_1e21_V_per_m2": -13.4, "asymmetry": 0.1}}}, "structure": {"cell": {"a": 7.867, "b": 13.494, "c": 8.167, "beta": 108.29}, "sites": [["Pb", "4g", 0, 0.1661, 0], ["In", "2c", 0, 0, 0.5], ["In", "4h", 0, 0.3304, 0.5], ["Pa", "2b", 0, 0.5, 0], ["Te", "4i", 0.2703, 0, 0.2388], ["Te", "8j", 0.2314, 0.3444, 0.2297]], "relaxed_in": "r²SCAN+rVV10", "starting_structure": "a calculated one from the Alexandria database"}, "ground_state": {"method": "r²SCAN+rVV10", "program": "dft", "energy_above_hull_meV_per_atom": 33, "magnetic_order": "none"}, "notes_on_the_results": {"notes": ["In 10²¹ V/m², Vzz comes out as −6.17 (asymmetry 0.89) at Pa. That isn't given as a value, since the f shell may be partly filled, and this calculation can't be relied on for which of its orbitals are filled.", "By Löwdin's projections, In1's p orbital along the axis of Vzz holds 0.35 electrons, and the two across it 0.42 each on average; In2's p orbital along the axis of Vzz holds 0.42 electrons, and the two across it 0.39 each on average. These counts move charge from anions to cations, so they compare only between sites with like neighbours, and to about 0.03 electron. In our tests an imbalance of under 0.2 electron followed the gradient poorly.", "Where the asymmetry is near 1, Vzz's sign and axis say little."]}, "run_times": {"this_property": ["r²SCAN+rVV10 single point with electric field gradients (12 atoms, 96 k-points): 38 s on 16 vCPUs (Intel Xeon).", "r²SCAN+rVV10 single point (12 atoms, 96 k-points): 38 s on 16 vCPUs (Intel Xeon).", "Together these used 20 vCPU-minutes."]}}